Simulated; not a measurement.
{"formula": "LaFe4Sb12", "space_group": "Im-3", "property": "the elastic constants, and the bulk, shear and Young's moduli, in a hybrid", "method": {"name": "small strains in a hybrid, starting from the crystal as relaxed in r²SCAN0", "program": "dft", "run_in": "r²SCAN0", "as_run": ["There are no reliable elastic constants in r²SCAN0. The different strains' stresses disagree too much to give reliable elastic constants."], "in_general": "The crystal is strained slightly along each independent direction, in the hybrid that relaxed it and its own magnetic order. Each cell's atoms are relaxed on a coarse k-mesh, and r²SCAN's change of stress on a fine one corrects for that, except in a magnetic or correlated insulator, or where a strain nearly closes r²SCAN's gap. The moduli are Hill's means at 0 K. The DFT code relaxes the crystal and each strained cell's atoms, and gives the stresses. Our own scripts combine them and fit the constants.", "caveats": ["Those differ slightly, which adds to the error of any difference between the runs, and can by itself fail a check."]}, "caution": "Some of these results are doubtful; see the notes after them.", "structure": {"cell": {"a": 9.306}, "sites": [["La", "2a", 0, 0, 0], ["Fe", "8c", 0.25, 0.25, 0.25], ["Sb", "24g", 0, 0.1558, 0.3402]], "relaxed_in": "r²SCAN0", "starting_structure": "a calculated one from the Materials Project"}, "values": {"bulk_modulus_in_GPa": null, "shear_modulus_in_GPa": null, "Young's_modulus_in_GPa": null}, "notes_on_the_results": {"notes": ["There are no reliable elastic constants in r²SCAN0. The different strains' stresses disagree too much to give reliable elastic constants.", "A linear fit to the stresses all the same gives, in GPa, C₁₁ = 68.2, C₁₂ = −5.4, C₄₄ = 28.5 (atoms relaxed under strains of about 2%). Hill's mean of those gives a bulk modulus of 19.1 GPa and a shear modulus of 31.6 GPa. These numbers may be far off, and don't count as results."]}, "run_times": {"this_calculation": ["r²SCAN relaxation in a fixed cell for the elastic constants, 3 runs (34 atoms, 5×5×5 k-mesh, spin-polarised): from 7.4 min (6 steps) to 21 min (5 steps) on 16 vCPUs (AMD EPYC), summing to 47 min.", "r²SCAN0 relaxation in a fixed cell for the elastic constants, 3 runs (34 atoms, 4 k-points, spin-polarised): from 23 min (5 steps) to 2.9 h (8 steps) on 32 vCPUs, summing to 6.1 h.", "r²SCAN single point for the elastic constants, 3 runs (34 atoms, 4 k-points, spin-polarised): 2.0 to 3.2 min each on 4 vCPUs (Intel Xeon), summing to 8.1 min.", "r²SCAN single point for the elastic constants, 3 runs (34 atoms, 5×5×5 k-mesh, spin-polarised): 2.7 to 14 min each on 16 vCPUs (Intel Xeon), summing to 28 min.", "Together these used 215 vCPU-hours."]}}